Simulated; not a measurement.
{"formula": "SrYPd2", "space_group": "P4/mmm", "property": "relaxed structure and formation energy", "method": {"name": "r²SCAN", "program": "dft", "known_error": "On alloys and other crystals with few anions or none in our tests, it missed measured formation enthalpies by 0.05 eV per atom and volumes by 1.5% on average. Its competing phases and elements may have used any of our builds. Put on one zero, their energies agreed within 0.13 meV per atom in nine of ten, but about one magnetic run in fifty ended in another state."}, "notes": ["A learned potential took the relaxation's first steps, and DFT finished it. No distortion of lower symmetry was looked for, except any that an order of spins or orbitals brings, so the crystal may be unstable against one.", "The hull is built from a list of measured and predicted phases of these elements, in the same method. Most of those were relaxed by a learned potential and then loosely by DFT, which in a few left the potential's cell as it was.", "In our tests the cohesive energies of 22 transition metals missed by 0.4 eV per atom on average, and a compound carries its elements' errors in proportion.", "The states at the Fermi level are averaged over about 0.1 eV.", "Our list of phases has no other structure of this formula, so none was compared."], "structure": {"cell": {"a": 3.582, "c": 7.335}, "sites": [["Sr", "1a", 0, 0, 0], ["Y", "1b", 0, 0, 0.5], ["Pd", "2h", 0.5, 0.5, 0.2914]], "relaxed_in": "r²SCAN", "before_relaxation": {"source": "a calculated one from the Alexandria database", "space_group": "P4/mmm", "cell": {"a": 3.593, "c": 7.412}, "sites": [["Sr", "1a", 0, 0, 0], ["Y", "1b", 0, 0, 0.5], ["Pd", "2h", 0.5, 0.5, 0.2889]]}}, "values": {"formation_energy_eV_per_atom": -0.749, "energy_above_hull_meV_per_atom": 19, "cohesive_energy_eV_per_atom": 4.28, "band_gap_eV": 0.0, "states_at_fermi_level_per_eV_per_atom": 0.55, "unenhanced_sommerfeld_coefficient_mJ_per_K2_per_mol_of_atoms": 1.29, "density_g_per_cm3": 6.87, "volume_Å3_per_atom": 23.53, "magnetic_order": "none", "dimensions_of_bonding": 3, "is_polar": false, "nearest_neighbours_Å": {"Y–Pd": 2.96, "Sr–Pd": 3.31}, "neighbours": {"Sr": "8 Pd at 3.31 Å, 4 Sr at 3.58 Å and 2 Y at 3.67 Å", "Y": "8 Pd at 2.96 Å, 4 Y at 3.58 Å and 2 Sr at 3.67 Å", "Pd": "4 Y at 2.96 Å, 5 Pd (1 at 3.06 and 4 at 3.58 Å) and 4 Sr at 3.31 Å"}, "lowest_mixture_of_other_formulas": [{"formula": "Y3Pd4", "space_group": "R-3", "share_of_atoms": 0.583, "formation_energy_eV_per_atom": -0.933, "structure_is_from": "the Materials Project"}, {"formula": "Sr3Pd2", "space_group": "R-3", "share_of_atoms": 0.417, "formation_energy_eV_per_atom": -0.538, "structure_is_by_analogy": true}], "energy_above_that_mixture_meV_per_atom": 19}, "notes_on_the_results": {"notes": ["The formation energy is relative to fcc Sr (ferromagnetic in r²SCAN, unlike the real metal; the moments lower that metal by about 8 meV per Sr atom), hcp Y (ferromagnetic in r²SCAN, unlike the real metal; the moments lower that metal by about 40 meV per Y atom) and fcc Pd (ferromagnetic in r²SCAN, unlike the real metal; the moments lower that metal by about 10 meV per Pd atom).", "The relaxed crystal is itself among the listed phases, one from Alexandria.", "No lower state came from starting with parallel or opposed spins."]}, "run_times": {"relaxation_and_ground_state": ["The learned potential PET-MAD, first guess at the structure, which DFT may not use (4 atoms): 18 s on 4 vCPUs (AMD EPYC).", "r²SCAN single point, 11 runs: from 5 s (4 atoms, 384 k-points, light settings) to 14 s (8 atoms, 192 k-points, spin-polarised, light settings) on 4 vCPUs (AMD EPYC), summing to 1.8 min.", "r²SCAN relaxation (4 atoms, 384 k-points, 5 steps): 11 s on 4 vCPUs (AMD EPYC).", "r²SCAN relaxation (4 atoms, 2,250 k-points, 5 steps): 12 s on 16 vCPUs (AMD EPYC).", "r²SCAN single point with band energies (4 atoms, 486 k-points, bands at 214 k-points): 14 s on 4 vCPUs (AMD EPYC).", "Together these used 13 vCPU-minutes."]}}